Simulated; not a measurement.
{"material": "amorphous Ti₀.₇B₀.₃O₁.₅₉N₀.₁₈ on GaN", "family": "amorphous insulators on GaN and silicon carbide", "design": {"channel": "GaN", "host": "Ti", "guest": "B", "share": 0.3, "nitrogen": 0.1}, "what": "band alignment of amorphous Ti₀.₇B₀.₃O₁.₅₉N₀.₁₈ on GaN(0001)", "method": "The line-up is the mean of 10 stacks in r²SCAN, and the insulator's edges are the median of 6 vibrating cells in dielectric-dependent PBE0. All were quenched with the learned potential PET-MAD. The channel's edges are HSE06's, with spin–orbit coupling. The code is our DFT code, but for the channel's lattice and spin–orbit shift and the permittivity, which are VASP's. The interfaces are abrupt, with no interlayer. A stack has a gap if r²SCAN gives it over 0.3 eV at its one k-point. The others are averaged in, and the barriers are unsound if they are the majority. The optical permittivity is from r²SCAN in VASP.", "check_against_measurements": {"summary": "Barriers for holes were compared with 18 photoemission values from three groups, mostly of simple oxides on GaN. A change of insulator within one group's values was 0.63 eV off, against 1.03 eV for predicting no change, but among the metal oxides alone it was hardly better than predicting no change. Barriers for electrons failed the same check (1.6 eV off, no better than no change), and oxynitrides, the interface's own dipole and the other properties are unchecked.", "properties": {"barrier for holes": {"bar": "missed, with an error in a change of 0.63 eV, where 0.5 was allowed and predicting no change gives 1.03", "least_change_taken_as_resolved": "0.65 eV"}}, "failed": {"barrier for electrons": "an error in a change of 1.63 eV, against a bar of 0.50 and 1.60 for predicting no change"}}, "known_limit": "Against 12 measured cases on GaN and SiC, ten of this method's conduction edges were within about 0.8 eV, as often high as low. MgO's was about 3 eV too low, and that of an oxide of Al and Ti 1.5 eV too high. So a change in the barrier for electrons between insulators was no better than predicting none.", "caveats": ["By our own rule, a cell is partly crystallised if its cations' strongest Bragg peak is over half a perfect crystal's. Glassy ones have 0.15 to 0.4 of it, and some lie between.", "The hybrid's gaps of these glasses can miss those of real films by about 2 eV either way. Silica's is 9.9 eV against a measured 8.9 (Afanas'ev and Stesmans, 2000), and MgO's barriers on GaN are 2.3 eV for holes and 0.1 for electrons, against a measured 1.2 and 2.8 (Supardan and colleagues, 2019)."], "against_photoemission": "This very pair wasn't compared. In the check's TiO₂ on GaN, the insulator's conduction edge over the channel's valence edge is 0.53 eV above one group's measured value, and the barrier for holes is 0.34 eV above one group's measured value. Nitrogen moves the valence edge, and this design may miss by another amount.", "percent_of_stacks_with_a_gap": 100.0, "channel_gap_ev": 3.154, "values": {"electron_barrier_ev": 0.828, "hole_barrier_ev": 0.66, "insulator_gap_ev": 4.642}, "standard_errors_of_sampling": {"electron_barrier_ev": 0.108, "hole_barrier_ev": 0.115, "insulator_gap_ev": 0.125}, "partly_crystallised_but_counted_with_the_rest": {"stacks": "0 of 10", "cells_of_the_glass": "0 of 6"}, "definitions": "The barrier for holes is the channel's valence edge less the insulator's, and that for electrons is the insulator's conduction edge less the channel's. By our own rule, the glass's valence edge passes over one filled level for every 20 anions, which in oxides usually puts it 0.2 to 0.7 eV under the highest, and with nitrogen can put it further. Its conduction edge passes over up to as many empty levels that are spread over fewer than ten atoms.", "run_times": ["r²SCAN and HSE06 on the channel's crystal in our DFT code (4 atoms): 11 s on 16 vCPUs (Intel Xeon).", "melt, quench and vibrations of the glass with PET-MAD, 6 runs (111 atoms): 938 to 2,331 s each on 4 vCPUs (AMD EPYC, Intel Xeon).", "r²SCAN relaxation of the glass in our DFT code, 6 runs (111 atoms): 244 to 857 s each on 16 vCPUs (AMD EPYC, Intel Xeon).", "levels of the glass in our DFT code, once with HSE06 and twice with dielectric-dependent PBE0, 6 runs (111 atoms): 307 to 549 s each on 16 vCPUs (AMD EPYC, Intel Xeon).", "melt and quench of the insulator on the channel with PET-MAD, 10 runs (295 atoms): 966 to 1,908 s each on 16 vCPUs (AMD EPYC, Intel Xeon).", "r²SCAN relaxation of the stack in our DFT code, 10 runs (385 atoms): 382 to 1,421 s each on 16 vCPUs (AMD EPYC, Intel Xeon)."]}